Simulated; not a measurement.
{"series": "Al(N(CH3)2)3Br*, on the clean faces of conductors", "what_changes": "the face", "about": "These values are gathered from the members' own records, and the series may have further members that aren't given here. A pair of members is compared in the methods that have both. The methods disagree on it if two put it in opposite orders, each by more than any stated margin, and it's otherwise too close to tell if one is within that margin. Signs are counted likewise. A percentage is null where the mean size is within the margin. Agreement between methods doesn't show that they're right.", "quantities": [{"quantity": "the energy of Al(solid) + HBr(g) + 6 CH4(g) + 3 NH3(g) → Al(N(CH3)2)3Br* + 8 H2(g), in eV", "methods_and_checks": ["Plane-wave PAW DFT. rev-vdW-DF2 made the structures and vibrations, from starts that learned potentials proposed, and r²SCAN+rVV10, optB88-vdW and RPBE are single points on those structures. optB88-vdW is close kin to rev-vdW-DF2, so their agreement shows little, and RPBE has no dispersion, so it binds large fragments too weakly. A star marks what is adsorbed. Each fragment is alone in its cell on a clean face, where a film that grows is crowded and rough. Energies are electronic, with no zero-point energy unless they say so. Against 9 binding energies of H, O and small molecules on Ru, Rh and Ir, derived from measurements, the mean absolute error was 0.33 eV (29% of the mean size) in rev-vdW-DF2, 0.49 (43%) in r²SCAN+rVV10, 0.33 (29%) in optB88-vdW and 0.29 (25%) in RPBE. In rev-vdW-DF2, all of them were too strong. RPBE's error is mostly that of NH₃ and two alkanes, which it binds too weakly or not at all. In rev-vdW-DF2, 7 differences between them of over 0.2 eV (0.61 on average) were 25% off, and 100% had the right sign. So rev-vdW-DF2 missed our pass mark (0.2 eV and 25%, with differences under 50% off and 85% right in sign). Trends between faces are barely tested. No measured case had a halogen, a precursor or a large ligand, or was on Mo or a compound. In all 26 whole reactions that were checked against tabulated enthalpies (of metal halides, carbonyls and RuO₄), all four methods put the way from the gaseous precursor to the film too far uphill, by a mean 1.6 to 1.9 eV a molecule (47% to 57% of the mean size). Their spread doesn't show this error, and how it's shared among the steps is unknown."], "members": [{"member": "Al₃Sc(111)", "rev-vdW-DF2": 1.2, "r²SCAN+rVV10": 1.78, "optB88-vdW": 0.63, "RPBE": 5.14}, {"member": "Al₃Ta(110)", "rev-vdW-DF2": 0.7, "r²SCAN+rVV10": 1.22, "optB88-vdW": 0.2, "RPBE": 4.52}, {"member": "Al₃Ti(110)", "rev-vdW-DF2": 1.04, "r²SCAN+rVV10": 1.6, "optB88-vdW": 0.51, "RPBE": 4.79}, {"member": "γ-TiAl(110)", "rev-vdW-DF2": 0.83, "r²SCAN+rVV10": 1.33, "optB88-vdW": 0.29, "RPBE": 4.46}], "agreement": {"margin": 0.05, "all methods but RPBE": {"on_each_member's_sign": {"agree": 4, "disagree": 0}, "on_each_pair's_order": {"agree": 6, "disagree": 0}}, "all methods": {"on_each_member's_sign": {"agree": 4, "disagree": 0}, "on_each_pair's_order": {"agree": 5, "disagree": 1}}, "r²SCAN+rVV10 against rev-vdW-DF2": {"on_each_member's_sign": {"agree": 4, "disagree": 0}, "on_each_pair's_order": {"agree": 6, "disagree": 0}, "mean_difference": 0.54, "mean_absolute_difference_as_percent_of_the_mean_size": 57.3, "mean_absolute_difference_in_changes_between_members_as_percent_of_their_mean_size": 16.4}, "optB88-vdW against rev-vdW-DF2": {"on_each_member's_sign": {"agree": 4, "disagree": 0}, "on_each_pair's_order": {"agree": 6, "disagree": 0}, "mean_difference": -0.535, "mean_absolute_difference_as_percent_of_the_mean_size": 56.8, "mean_absolute_difference_in_changes_between_members_as_percent_of_their_mean_size": 12.9}, "RPBE against rev-vdW-DF2": {"on_each_member's_sign": {"agree": 4, "disagree": 0}, "on_each_pair's_order": {"agree": 5, "disagree": 1}, "mean_difference": 3.78, "mean_absolute_difference_as_percent_of_the_mean_size": 401.6, "mean_absolute_difference_in_changes_between_members_as_percent_of_their_mean_size": 58.5}}}]}